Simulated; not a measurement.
{"formula": "LaNi3", "space_group": "R-3m", "property": "Bader charges", "method": {"name": "r²SCAN, with Bader's analysis of the density", "program": "our DFT code", "known_error": "In our tests on over 100 crystals, our DFT code's and VASP's mean charges of an element differed by 0.01 e in the median, and by about 0.3 e at most, in perchlorates, where our DFT code's match a calculation with all the electrons."}, "notes": ["Sites are numbered by element in the order of the structure's list, and are given only where an element's atoms differ by 0.05 e or more.", "A Bader charge is not an oxidation state: in a salt it's usually smaller, and in an alloy it also counts how the atoms share the space.", "Our own script averages the atoms' charges, and gives any maximum of the density on a bond between two like atoms of a non-metal or metalloid to those atoms.", "Electrons between the atoms, as in an electride, count as an atom's unless the density has a maximum there."], "caution": "The crystal's structure or ground state is in some doubt; see the notes after the results.", "structure": {"cell": {"a": 5.013, "c": 24.851}, "sites": [["La", "3a", 0, 0, 0], ["La", "6c", 0, 0, 0.1378], ["Ni", "3b", 0, 0, 0.5], ["Ni", "6c", 0, 0, 0.3324], ["Ni", "18h", 0.1674, 0.8326, 0.2533]], "relaxed_in": "r²SCAN", "starting_structure": "a measured one from the Crystallography Open Database"}, "values": {"mean_charges_e": {"La": 1.23, "Ni": -0.41}, "charges_of_unlike_sites_e": {"La1": 1.39, "La2": 1.15, "Ni1": -0.53, "Ni2": -0.27, "Ni3": -0.44}, "mean_basin_volumes_Å3": {"La": 19.3, "Ni": 13.6}}, "ground_state": {"method": "r²SCAN", "program": "our DFT code", "energy_above_hull_meV_per_atom": 7, "magnetic_order": "ferromagnetic", "kind_of_order_is_decided_in_this_method": false}, "notes_on_the_results": {"notes": ["The remaining notes are on the crystal's structure and ground state.", "The magnetic order is undecided, since the lowest states are too close to rank with confidence. DFT often gives a metal weak moments that the real one lacks, so this one's may not be real."]}, "run_times": {"this_property": ["Our DFT code, r²SCAN single point with Bader charges (12 atoms, 512 k-points, spin-polarised): 38 s on 16 vCPUs (AMD EPYC)."]}}